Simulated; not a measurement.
{"formula": "V2Mn2Fe2GeSi", "space_group": "P-4m2", "property": "optical response and colour of a metal", "method": {"name": "r²SCAN", "program": "dft", "known_error": "In our tests on 21 metals, its reflectance near 633 nm missed the measured one by 4 percentage points in the median, but by 19 to 28 in copper, TiN and AuAl₂, and in an earlier test by 38 in VN."}, "notes": ["The spectrum is that of independent particles, without local fields or spin–orbit coupling. The free electrons' damping isn't calculated, but taken as 0.1 eV. The transitions between bands are smeared by 0.1 eV, and their lifetimes, which would smooth peaks and dips, are left out.", "A reflectance is a flat surface's at normal incidence, and the colour is that of its mirror reflection in daylight. They and ε are means over polarisations. The film is free-standing and has that mean ε, and the sunlight is AM1.5G. The sphere is far smaller than the wavelength, and a value for a range is a mean over photon energy.", "The remaining notes are on the crystal's structure and ground state.", "r²SCAN puts the magnetic metals Cr, Fe and Co too low in energy beside many of their compounds, so one that has been made can seem unstable, most of all where that element is among its competing phases."], "caution": "Some of these results are doubtful; see the notes after them.", "values": {"unscreened_plasma_energy_of_free_electrons_eV": null, "polarisation_of_plasmon_and_onset": "none, as they are those of the mean ε", "lowest_plasmon_eV": null, "interband_onset_eV": 0.83, "reflectance_percent": {"450 nm": 68, "550 nm": 65, "633 nm": 64, "650 nm": 63}, "permittivity_at_633_nm": {"ε1": 38, "ε2": 51}, "interband_ε2": {"0.5 eV": 0.19, "0.75 eV": 0.46, "1 eV": 4.7, "1.25 eV": 13, "1.5 eV": 25, "2 eV": 54, "3 eV": 33, "5 eV": 11}, "colour_CIELAB": {"L*": 84, "a*": 2, "b*": -2, "C*": 3}, "sunlight_absorbed_by_an_opaque_piece_percent": 39, "daylight_through_a_10_nm_film_percent": 7, "width_of_hyperbolic_range_eV": 0.0, "absorption_of_a_small_sphere_in_water_um2_per_um3": {"400 to 700 nm": 5.3, "700 to 1350 nm": 0.84}, "mean_interband_ε2_from_800_to_2500_nm": 8.2}, "structure": {"cell": {"a": 3.978, "c": 5.632}, "sites": [["V", "1a", 0, 0, 0], ["V", "1c", 0.5, 0.5, 0.5], ["Mn", "2g", 0, 0.5, 0.2538], ["Fe", "2g", 0, 0.5, 0.7457], ["Ge", "1b", 0.5, 0.5, 0], ["Si", "1d", 0, 0, 0.5]], "relaxed_in": "r²SCAN", "starting_structure": "a calculated one from the Open Quantum Materials Database"}, "ground_state": {"method": "r²SCAN", "program": "dft", "energy_above_hull_meV_per_atom": 52, "magnetic_order": "none"}, "notes_on_the_results": {"notes": ["In this method it is a semimetal, whose few free carriers depend on how the Fermi level is smeared. Their plasma energy comes out about 0.9 eV, which is too rough to count as a value, and the plasmon gets none either.", "Up to 8 eV, the mean ε₂ of the transitions between bands has local peaks of 57 at 2.1 eV and 11 at 5.1 eV. It first reaches 1 at 0.83 eV.", "Between 0.5 and 5 eV, a small sphere of it in water absorbs with its most prominent peak at 4.60 eV, where its cross-section for each volume is 58 μm² per μm³ and ε is −3.2 + 8.5i. The sphere's plasmon needs ε₁ near −3.5 and a small ε₂.", "The remaining notes are on the crystal's structure and ground state.", "The ground state's bands, in r²SCAN, touch or overlap only slightly, and that functional can close a real gap."]}, "run_times": {"this_property": ["r²SCAN single point with independent-particle optics (8 atoms, 640 k-points, 320-point k-mesh for the optics, 115 bands, k·p interpolation between the k-points): 72 s on 4 vCPUs (AMD EPYC)."]}}